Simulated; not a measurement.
{"fragment": "CH3CHI", "formula": "C2H4I", "covered_by": "CH2CHCH2*, 3 in the cell, or 2.7 a nm²", "face": "Mo(110)", "about": "Part of a network of reactions for the thermal atomic layer deposition of Mo on itself. The slab was cut from the crystal at rev-vdW-DF2's lattice (a = 3.149 Å), and is 6.7 Å thick, with its lowest 50% of atoms held. In rev-vdW-DF2's tests of this slab with Cl, CO and an adatom, a finer k-mesh than the energies' moved an energy of adsorption by up to 0.03 eV (1.5%), a wider cell (where the site was the same) by 0.02 eV (0.8%), and more held layers by 0.02 eV (0.9%), where the percentages are of those energies' mean size. ", "method": "Plane-wave PAW DFT in our DFT code. rev-vdW-DF2 made the structures and vibrations, from starts that learned potentials proposed, and r²SCAN+rVV10, optB88-vdW and RPBE are single points on those structures. optB88-vdW is close kin to rev-vdW-DF2, so their agreement shows little. RPBE has no dispersion, so it binds large fragments too weakly, to the slab and to each other. A star marks what is adsorbed. Energies are electronic, with no zero-point energy unless they say so. PET-MAD ran with D3 dispersion. The slab is Mo64, with its lowest 32 atoms held, in a cell of 1.12 nm² by 25 Å, with a dipole correction. Its k-mesh is 2×2 shifted for structures and 3×3 for energies, which are extrapolated from a Gaussian smearing of 0.2 eV. Each energy had a search for lower electronic states. rev-vdW-DF2's also tested for a magnet, and the other methods have spin only where it found one. In a bond or a structure the slab's atoms are marked (s) and the layer's (l), and z is from the slab's highest atom under the layer alone. Atoms count as bonded within 1.22 times the sum of their covalent radii plus 0.1 Å, and hollows of different stacking aren't told apart. The layer's copies are spectators, and whatever the equation names is added to them. Every structure has that same count, which stay whole on the slab but are arranged anew, and its energy is taken against the layer alone, as its own search arranged it, which needn't be the lowest way. What is added can squeeze the spectators into the rest of a small cell, which can cost more than on a wide face at this coverage. Only a metal atom that is added, bare or in a complex, may bond to spectators, and not if one of its ligands is their like. Any other bond to one counts as another species, and so as another step. Whether such a layer would form, or last at a process's temperature, isn't tested here.", "the_layer_alone_in_rev-vdW-DF2": {"copies_by_their_bonds": {"C to 1 Mo; C to 2 Mo; C to 3 Mo; H to 1 Mo (×2)": 2, "C to 1 Mo; C to 3 Mo (×2); H to 1 Mo (×2)": 1}}, "known_errors": ["Against 9 binding energies of H, O and small molecules on Ru, Rh and Ir, derived from measurements, the mean absolute error was 0.33 eV (29% of the mean size) in rev-vdW-DF2, 0.49 (43%) in r²SCAN+rVV10, 0.33 (29%) in optB88-vdW and 0.29 (25%) in RPBE. In rev-vdW-DF2, all of them were too strong. RPBE's error is mostly that of NH₃ and two alkanes, which it binds too weakly or not at all. In rev-vdW-DF2, 7 differences between them of over 0.2 eV (0.61 on average) were 25% off, and 100% had the right sign. So rev-vdW-DF2 missed our pass mark (0.2 eV and 25%, with differences under 50% off and 85% right in sign). Trends between faces are barely tested. No measured case had a halogen, a precursor or a large ligand, or was on Mo or a compound.", "That check is of clean faces. Among spectators only two values were checked, water's binding among O on Ru and CO's barrier to burning among O on Rh (with 0.44 of a layer, against the measured 0.5), and the mean absolute error was 0.18 eV (20% of the mean size) in rev-vdW-DF2, 0.33 (37%) in r²SCAN+rVV10, 0.18 (21%) in optB88-vdW and 0.27 (30%) in RPBE. These are too few for a pass.", "A lower arrangement may exist. A fragment that is no step's reactant has seldom had such a start.", "Of 161 random states and tops on covered faces, a search twice as long from another seed found one lower by over 0.1 eV for 29 (18%), by 1.12 eV at most, and only a higher one for 25. It found one for 1 of the 2 that had none.", "In 14 random cases with no spin in the narrower cells, VASP's r²SCAN+rVV10 gave the saddles' heights over their two ends within 0.008 eV of this program's on average (1.0% of their mean size), and 0.04 eV at worst."], "search": "The learned potential PET-MAD relaxed 56 starts, and then 48 changes to the lowest. Some were set aside, as it broke up (49 starts); a spectator broke up (6 starts). Another learned potential relaxed the lowest again. DFT relaxed 3 of the proposed structures.", "outcome": "No minimum was found in which it and the layer both stay whole, with no bond between them that would count as another species. In rev-vdW-DF2 the lowest of the starts that broke gave CH3CH* + I*.", "run_times": ["a search for a fragment's layers with the learned potential PET-MAD (128 atoms): 2,305 s on 16 vCPUs (AMD EPYC).", "anneals by molecular dynamics, and relaxations with a learned potential, and not DFT (88 atoms): 115 s on one shared H100.", "relaxations with a learned potential, and not DFT, 2 runs (88 to 95 atoms): 1 s each on one shared H100.", "rev-vdW-DF2 relaxation of a slab in our DFT code, 7 runs (88 to 95 atoms): 65 to 872 s each on 16 vCPUs (AMD EPYC, Intel Xeon).", "rev-vdW-DF2 single point on a slab in our DFT code, with a search for lower electronic states, 2 runs (88 atoms): 36 to 241 s each on 16 vCPUs (AMD EPYC).", "a search for a fragment's poses with the learned potential PET-MAD (71 atoms): 252 s on 16 vCPUs (AMD EPYC).", "a search for a fragment's poses among spectators with the learned potential PET-MAD (95 atoms): 574 s on 16 vCPUs (Intel Xeon).", "r²SCAN+rVV10 single point on a slab in our DFT code, with a search for lower electronic states (88 atoms): 230 s on 16 vCPUs (AMD EPYC).", "optB88-vdW single point on a slab in our DFT code, with a search for lower electronic states (88 atoms): 41 s on 16 vCPUs (AMD EPYC).", "RPBE single point on a slab in our DFT code, with a search for lower electronic states (88 atoms): 42 s on 16 vCPUs (AMD EPYC)."]}